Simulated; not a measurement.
{"formula": "Ca2NdBiO6", "space_group": "R3", "property": "band gap", "method": {"name": "HSE06, without phonons or spin–orbit coupling, but for the values that name the coupling", "program": "our DFT code", "known_error": "In our tests on six semiconductors with 4f electrons in the core, HSE06's gap was narrower than the measured one, mostly an edge of absorption, by 0.35 eV on average and by up to 0.6."}, "notes": ["HSE06's band edges were sought on its k-mesh, at points where the ground state's bands lie at or near their edges, and where its own levels pointed to a narrower gap. So a place that symmetry doesn't fix is usually taken from those bands, and is only rough.", "Real 4f levels can lie within the gap, and absorb light below it.", "Coordinates of k are in the reciprocal axes of the conventional cell.", "The remaining notes are on the crystal's structure and ground state.", "Nd is calculated as trivalent, with its 4f electrons held in the core, so their moment and levels are left out. Its PAW file is pslibrary's, regenerated with an added f projector that was set by agreement with VASP.", "The ground state's values with spin–orbit coupling are our DFT code's without it, plus the changes that VASP finds in r²SCAN, since our DFT code can't add it with our PAW files that hold 4f electrons in the core."], "values": {"band_gap_eV": 3.66, "gap_type": "indirect", "valence_top_at": "near k = (0.53, −0.36, 0.14)", "conduction_bottom_at": "Γ", "least_direct_gap_eV": 3.89, "least_direct_gap_at": "Γ", "band_gap_with_spin_orbit_eV": 3.64, "least_direct_gap_with_spin_orbit_eV": 3.91}, "structure": {"cell": {"a": 5.84, "c": 15.187}, "sites": [["Ca", "3a", 0, 0, 0], ["Ca", "3a", 0, 0, 0.4955], ["Nd", "3a", 0, 0, 0.2196], ["Bi", "3a", 0, 0, 0.7093], ["O", "9b", 0.0483, 0.3367, 0.7766], ["O", "9b", 0.0617, 0.6794, 0.2838]], "relaxed_in": "r²SCAN", "starting_structure": "a calculated one from the Alexandria database"}, "ground_state": {"method": "r²SCAN", "program": "our DFT code", "energy_above_hull_meV_per_atom": 25, "band_gap_eV": 2.65, "band_gap_with_spin_orbit_eV": 2.63, "magnetic_order_without_4f_moments": "none"}, "notes_on_the_results": {"notes": ["The gap with spin–orbit coupling is HSE06's, less the 0.02 eV that the coupling takes from the gap in VASP's r²SCAN on this structure. That is only an estimate. The least direct gap with it is estimated in the same way. The coupling can't be added in our DFT code, since our PAW files with 4f electrons in the core are only scalar-relativistic."]}, "run_times": {"this_property": ["Our DFT code, HSE06 single point with band energies (10 atoms, 4×4×4 k-mesh, bands at 1 k-point): 52 s on 16 vCPUs (Intel Xeon)."]}}